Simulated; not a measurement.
{"formula": "Sc6CoAs2", "space_group": "P-62m", "property": "plasma frequency and Fermi velocity", "method": {"name": "r²SCAN", "program": "The DFT code and BoltzTraP2 26.3.1", "known_error": "In our tests on 28 metals, its plasma frequencies missed the measured ones by 13% in the median and were mostly too high, most of all in the magnets Fe and FeSn, at 1.7 and 2.6 times the measured."}, "notes": ["BoltzTraP2 interpolated the bands from 108 irreducible k-points. The sums over the Fermi surface are at 300 K, without spin–orbit coupling. The plasma frequency is Drude's, unscreened. All electrons are taken to have one mean free path λ, which isn't calculated. Correlations that make electrons heavier are left out.", "These are the figures of the magnetic order that is given, and can change much with that order.", "The remaining notes are on the crystal's structure and ground state.", "r²SCAN puts the magnetic metals Cr, Fe and Co too low in energy beside many of their compounds, so one that has been made can seem unstable, most of all where that element is among its competing phases.", "r²SCAN can give a metal moments that are too large, or that the real one lacks, and can choose the wrong order."], "values": {"plasma_frequency_eV": 2.06, "rms_fermi_velocity_1e5_m_per_s": 2.42, "resistivity_times_mean_free_path_1e-16_ohm_m2": 30.4, "lowest_plasma_frequency_eV": 1.41, "highest_plasma_frequency_eV": 2.96, "resistivity_times_mean_free_path_along_best_axis_1e-16_ohm_m2": 15.6, "resistivity_times_mean_free_path_along_worst_axis_1e-16_ohm_m2": 57.6, "spin_polarisation_of_current_percent": 44}, "structure": {"cell": {"a": 7.345, "c": 3.794}, "sites": [["Sc", "3f", 0.405, 0, 0], ["Sc", "3g", 0.7556, 0, 0.5], ["Co", "1a", 0, 0, 0], ["As", "2d", "1/3", "2/3", 0.5]], "relaxed_in": "r²SCAN", "starting_structure": "a calculated one from the Open Quantum Materials Database"}, "ground_state": {"method": "r²SCAN", "program": "dft", "energy_above_hull_meV_per_atom": 3, "magnetic_order": "ferromagnetic"}, "notes_on_the_results": {"notes": ["The plasma frequency is 1.41 eV in the ab plane and 2.96 along c, with a root mean square of 2.06.", "The resistivity times λ is 57.6 × 10⁻¹⁶ Ω m² in the ab plane and 15.6 along c, with a harmonic mean of 30.4.", "The mean plasma frequency is 1.75 eV for the majority spin and 1.09 eV for the minority spin, which add in squares. In these sums the two spins have 0.41 and 0.14 states per eV and atom, with root-mean-square velocities of 2.36 and 2.57 × 10⁵ m/s. With one relaxation time, the current's spin polarisation is 44%, in favour of the majority spin."]}, "run_times": {"this_property": ["r²SCAN single point with band energies, 3 runs (9 atoms, 637 k-points, spin-polarised): from 24 s (bands at 56 k-points) to 50 s (bands at 320 k-points) on 16 vCPUs (AMD EPYC), summing to 1.8 min.", "BoltzTraP2, band interpolation and Boltzmann transport, 2 runs (9 atoms, 13 bands): 5 s (56 irreducible k-points) and 5 s (108 irreducible k-points) on 4 vCPUs (AMD EPYC).", "Together these used 29 vCPU-minutes."]}}